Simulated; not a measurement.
{"formula": "Mg2NiPd", "space_group": "P4/mmm", "property": "Bader charges", "method": {"name": "r²SCAN, with Bader's analysis of the density", "program": "our DFT code", "known_error": "In our tests on over 100 crystals, our DFT code's and VASP's mean charges of an element differed by 0.01 e in the median, and by about 0.3 e at most, in perchlorates, where our DFT code's match a calculation with all the electrons."}, "notes": ["A Bader charge is not an oxidation state: in a salt it's usually smaller, and in an alloy it also counts how the atoms share the space.", "Our own script averages the atoms' charges, and gives any maximum of the density on a bond between two like atoms of a non-metal or metalloid to those atoms.", "Electrons between the atoms, as in an electride, count as an atom's unless the density has a maximum there."], "structure": {"cell": {"a": 4.222, "c": 3.308}, "sites": [["Mg", "2e", 0, 0.5, 0.5], ["Ni", "1a", 0, 0, 0], ["Pd", "1c", 0.5, 0.5, 0]], "relaxed_in": "r²SCAN", "starting_structure": "a calculated one from the Alexandria database"}, "values": {"mean_charges_e": {"Mg": 1.57, "Ni": -1.32, "Pd": -1.82}, "mean_basin_volumes_Å3": {"Mg": 5.5, "Ni": 21.7, "Pd": 26.4}}, "ground_state": {"method": "r²SCAN", "program": "our DFT code", "energy_above_hull_meV_per_atom": 52, "magnetic_order": "none"}, "run_times": {"this_property": ["Our DFT code, r²SCAN single point with Bader charges (4 atoms, 3,388 k-points): 16 s on 4 vCPUs (AMD EPYC)."]}}